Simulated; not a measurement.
{"formula": "Sc2IrGa", "space_group": "P4/mmm", "property": "relaxed structure and formation energy", "method": {"name": "r²SCAN", "program": "dft", "known_error": "On alloys and other crystals with few anions or none in our tests, it missed measured formation enthalpies by 0.05 eV per atom and volumes by 1.5% on average. Its competing phases and elements may have used any of our builds. Put on one zero, their energies agreed within 0.13 meV per atom in nine of ten, but about one magnetic run in fifty ended in another state."}, "notes": ["A learned potential took the relaxation's first steps, and DFT finished it. No distortion of lower symmetry was looked for, except any that an order of spins or orbitals brings, so the crystal may be unstable against one.", "The values with spin–orbit coupling rest on a further run, with no atom moved. All the others leave it out.", "The hull is built from a list of measured and predicted phases of these elements, in the same method. Most of those were relaxed by a learned potential and then loosely by DFT, which in a few left the potential's cell as it was.", "In our tests the cohesive energies of 22 transition metals missed by 0.4 eV per atom on average, and a compound carries its elements' errors in proportion.", "The states at the Fermi level are averaged over about 0.1 eV.", "The formation energy is relative to hcp Sc (ferromagnetic in r²SCAN, unlike the real metal; the moments lower that metal by about 40 meV per Sc atom), fcc Ir and α-Ga."], "caution": "Some of these results are doubtful; see the notes after them.", "values": {"formation_energy_eV_per_atom": -0.888, "energy_above_hull_meV_per_atom": 15, "cohesive_energy_eV_per_atom": 5.39, "band_gap_eV": 0.0, "states_at_fermi_level_per_eV_per_atom": 0.54, "unenhanced_sommerfeld_coefficient_mJ_per_K2_per_mol_of_atoms": 1.27, "density_g_per_cm3": 8.29, "volume_Å3_per_atom": 17.61, "magnetic_order": "none", "formation_energy_with_spin_orbit_eV_per_atom": -0.878, "band_gap_with_spin_orbit_eV": 0.0, "states_at_fermi_level_with_spin_orbit_per_eV_per_atom": 0.55, "dimensions_of_bonding": 3, "is_polar": false, "nearest_neighbours_Å": {"Sc–Ir": 2.8, "Sc–Ga": 2.88}, "neighbours": {"Sc": "4 Ir at 2.80 Å, 4 Ga at 2.88 Å and 6 Sc (1 at 3.16, 4 at 3.26 and 1 at 3.45 Å)", "Ir": "8 Sc at 2.80 Å, 4 Ir at 3.26 Å and 2 Ga at 3.31 Å", "Ga": "8 Sc at 2.88 Å, 4 Ga at 3.26 Å and 2 Ir at 3.31 Å"}, "lowest_mixture_of_other_formulas": [{"formula": "ScGa", "space_group": "Cmcm", "share_of_atoms": 0.5, "formation_energy_eV_per_atom": -0.683, "structure_is_from": "the Materials Project"}, {"formula": "ScIr", "space_group": "Pm-3m", "share_of_atoms": 0.5, "formation_energy_eV_per_atom": -1.122, "structure_is_from": "the Materials Project"}], "energy_above_that_mixture_meV_per_atom": 15}, "structure": {"cell": {"a": 3.264, "c": 6.613}, "sites": [["Sc", "2g", 0, 0, 0.2389], ["Ir", "1c", 0.5, 0.5, 0], ["Ga", "1d", 0.5, 0.5, 0.5]], "relaxed_in": "r²SCAN", "before_relaxation": {"source": "a calculated one from the Open Quantum Materials Database", "space_group": "P4/mmm", "cell": {"a": 3.295, "c": 6.586}, "sites": [["Sc", "2g", 0, 0, 0.2384], ["Ir", "1c", 0.5, 0.5, 0], ["Ga", "1d", 0.5, 0.5, 0.5]]}}, "notes_on_the_results": {"notes": ["In a separate calculation of its elastic constants at 0 K, a strain lowered the structure's energy, so it came out mechanically unstable. These values are for it undistorted.", "Learned potentials relaxed some other structures of this formula and put them higher, and DFT didn't calculate them, so one may still be lower. The nearest is in space group Fm-3m, and is estimated to lie about 25 meV per atom higher.", "The relaxed crystal is itself among the listed phases, one from OQMD.", "Weak moments appear on a coarse mesh of k-points, but not on the finest."]}, "run_times": {"relaxation_and_ground_state": ["The learned potential PET-MAD, first guess at the structure, which DFT may not use (4 atoms): 14 s on 4 vCPUs (AMD EPYC).", "r²SCAN single point, 10 runs: from 8 s (4 atoms, 432 k-points, light settings) to 44 s (8 atoms, 256 k-points, spin-polarised, light settings) on 4 vCPUs (AMD EPYC), summing to 2.4 min.", "r²SCAN relaxation, 2 runs (4 atoms, 512 k-points, spin-polarised, 8 steps): 28 to 30 s each on 4 vCPUs (AMD EPYC).", "r²SCAN relaxation, 3 runs (4 atoms, 2,800 k-points): from 12 s (5 steps) to 33 s (spin-polarised, 6 steps) on 16 vCPUs (AMD EPYC), summing to 76 s.", "r²SCAN single point (8 atoms, 216 k-points, spin-polarised, light settings): 38 s on 4 vCPUs (AMD EPYC).", "r²SCAN single point with band energies (4 atoms, 576 k-points, bands at 269 k-points): 9 s on 4 vCPUs (AMD EPYC).", "r²SCAN single point with density of states (4 atoms, 2,000 k-points): 13 s on 4 vCPUs (AMD EPYC).", "r²SCAN+SOC single point with density of states (4 atoms, 2,000 k-points): 12 s on 16 vCPUs (AMD EPYC).", "Together these used 42 vCPU-minutes."]}}